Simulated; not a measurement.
{"formula": "La3ZrZn4", "space_group": "P4/mmm", "property": "relaxed structure and formation energy", "method": {"name": "r²SCAN", "program": "dft", "known_error": "On alloys and other crystals with few anions or none in our tests, it missed measured formation enthalpies by 0.05 eV per atom and volumes by 1.5% on average."}, "notes": ["A learned potential took the relaxation's first steps, and DFT finished it. No distortion of lower symmetry was looked for, except any that an order of spins or orbitals brings, so the crystal may be unstable against one.", "The hull is built from a list of measured and predicted phases of these elements, in the same method. Most of those were relaxed by a learned potential and then loosely by DFT, which in a few left the potential's cell as it was.", "In our tests the cohesive energies of 22 transition metals missed by 0.4 eV per atom on average, and a compound carries its elements' errors in proportion.", "The states at the Fermi level are averaged over about 0.1 eV.", "A label such as La1 counts that element's sites, in the structure's order.", "Our list of phases has no other structure of this formula, so none was compared."], "caution": "Some of these results are doubtful; see the notes after them.", "structure": {"cell": {"a": 3.602, "c": 14.854}, "sites": [["La", "1a", 0, 0, 0], ["La", "2g", 0, 0, 0.2669], ["Zr", "1b", 0, 0, 0.5], ["Zn", "2h", 0.5, 0.5, 0.1325], ["Zn", "2h", 0.5, 0.5, 0.4055]], "relaxed_in": "r²SCAN", "before_relaxation": {"source": "a calculated one from the Alexandria database", "space_group": "P4/mmm", "cell": {"a": 3.623, "c": 14.813}, "sites": [["La", "1a", 0, 0, 0], ["La", "2g", 0, 0, 0.2663], ["Zr", "1b", 0, 0, 0.5], ["Zn", "2h", 0.5, 0.5, 0.1316], ["Zn", "2h", 0.5, 0.5, 0.4035]]}}, "values": {"formation_energy_eV_per_atom": -0.279, "energy_above_hull_meV_per_atom": 48, "cohesive_energy_eV_per_atom": 3.2, "band_gap_eV": 0.0, "states_at_fermi_level_per_eV_per_atom": 0.89, "unenhanced_sommerfeld_coefficient_mJ_per_K2_per_mol_of_atoms": 2.1, "density_g_per_cm3": 6.63, "volume_Å3_per_atom": 24.09, "magnetic_order": "antiferromagnetic", "kind_of_order_is_decided_in_this_method": true, "net_moment_μB_per_formula_unit": 0.0, "dimensions_of_bonding": 3, "is_polar": false, "nearest_neighbours_Å": {"Zn–Zn": 2.81, "Zr–Zn": 2.91, "La–Zn": 3.22}, "neighbours": {"La1": "8 Zn at 3.22 Å and 6 La (4 at 3.60 and 2 at 3.96 Å)", "La2": "8 Zn (4 at 3.24 and 4 at 3.28 Å), 1 Zr at 3.46 Å and 5 La (4 at 3.60 and 1 at 3.96 Å)", "Zr": "8 Zn at 2.91 Å, 2 La at 3.46 Å and 4 Zr at 3.60 Å", "Zn1": "8 La (4 at 3.22 and 4 at 3.24 Å)", "Zn2": "1 Zn at 2.81 Å, 4 Zr at 2.91 Å and 4 La at 3.28 Å"}, "lowest_mixture_of_other_formulas": [{"formula": "LaZn", "space_group": "Pm-3m", "share_of_atoms": 0.75, "formation_energy_eV_per_atom": -0.329, "structure_is_from": "the Materials Project"}, {"formula": "ZrZn", "space_group": "Pm-3m", "share_of_atoms": 0.25, "formation_energy_eV_per_atom": -0.322, "structure_is_from": "the Materials Project"}], "energy_above_that_mixture_meV_per_atom": 48}, "notes_on_the_results": {"notes": ["The formation energy is relative to double hcp La, ω-Zr (lower in r²SCAN than its usual form) and hcp Zn.", "DFT often gives a metal weak moments that the real one lacks, so this one's may not be real."]}, "run_times": {"relaxation_and_ground_state": ["The learned potential PET-MAD, first guess at the structure, which DFT may not use (8 atoms): 13 s on 4 vCPUs (AMD EPYC).", "r²SCAN single point, 9 runs (8 atoms): from 11 s (256 k-points, light settings) to 3.6 min (50 k-points, spin-polarised) on 4 vCPUs (AMD EPYC), summing to 15 min.", "r²SCAN single point, 5 runs (16 atoms, spin-polarised): from 28 s to 51 s (both of those: 128 k-points, light settings) on 16 vCPUs, summing to 3.3 min.", "r²SCAN relaxation, with its SCF unconverged (8 atoms, 256 k-points, spin-polarised, 3 steps): 5.3 min on 16 vCPUs (AMD EPYC).", "r²SCAN relaxation, 2 runs (256 k-points, spin-polarised): 1.9 min (16 atoms, 6 steps) and 5.7 min (8 atoms, 4 steps) on 16 vCPUs (AMD EPYC).", "r²SCAN single point with band energies (16 atoms, 256 k-points, bands at 85 k-points, spin-polarised): 57 s on 16 vCPUs (AMD EPYC).", "Together these used 5.6 vCPU-hours."]}}